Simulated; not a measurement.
{"formula": "CuMn5O12", "space_group": "C2/m", "property": "a calculation that gave no result", "of": {"calculation": "a fit to the energies of spin orders", "settings": {"transition": "Curie"}}, "method": {"name": "a fit to the energies of spin orders, for the crystal as relaxed in r²SCAN+U+rVV10 (U = 3 eV on Cu and 1.7 eV on Mn)", "program": "The DFT code for the ground state"}, "notes": ["The remaining notes are on the crystal's structure and ground state.", "In our tests on ten oxides and oxychlorides of divalent Cu, the gap in r²SCAN with a U missed measured ones by 0.4 eV on average, and was from 1.0 too narrow to 0.4 too wide.", "r²SCAN+U+rVV10 can choose the wrong magnetic order, or give one to a crystal that really has none.", "Where Cu is beyond divalent, the gap and the moments can be false: r²SCAN with a U gave both to LaCuO₃, whose films are paramagnetic metals (Wang et al., arXiv:2504.07369, 2025)."], "caution": "The crystal's structure or ground state is in some doubt; see the notes after the results.", "structure": {"cell": {"a": 4.944, "b": 8.629, "c": 8.902, "beta": 80.04}, "sites": [["Cu", "2a", 0, 0, 0], ["Mn", "2d", 0, 0.5, 0.5], ["Mn", "4g", 0, 0.3314, 0], ["Mn", "4h", 0, 0.1665, 0.5], ["O", "4i", 0.1326, 0, 0.6076], ["O", "4i", 0.2926, 0, 0.1057], ["O", "8j", 0.1327, 0.3335, 0.6078], ["O", "8j", 0.2071, 0.1712, 0.8897]], "relaxed_in": "r²SCAN+U+rVV10 (U = 3 eV on Cu and 1.7 eV on Mn)", "starting_structure": "a calculated one from the Alexandria database"}, "ground_state": {"method": "r²SCAN+U+rVV10", "program": "dft", "energy_above_hull_meV_per_atom": 150, "magnetic_order": "ferrimagnetic", "kind_of_order_is_decided_in_this_method": false}, "notes_on_the_results": {"notes": ["The calculation in r²SCAN+U+rVV10 (U = 3 eV on Cu and 1.7 eV on Mn) gave no ordering temperature. The couplings were to be fitted to the energies of collinear orders. 13 runs were made, in cells of up to 36 atoms, of which 6 are left out, for moments that changed their sizes or directions. The k-meshes have 54 to 108 points. That leaves too few to fix the couplings, so there are no values. Spins that turn over or change size with their order don't follow a Heisenberg model.", "The remaining notes are on the crystal's structure and ground state.", "The magnetic order is undecided, since the lowest states are too close to rank with confidence."]}, "run_times": {"this_calculation": ["r²SCAN+U+rVV10 single point, 13 runs (spin-polarised): from 9 s (18 atoms, 108 k-points) to 27 s (36 atoms, 54 k-points) on 16 vCPUs (AMD EPYC), summing to 3.7 min."]}}